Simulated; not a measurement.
{"formula": "NaTl3Ce2S6", "space_group": "C2/m", "property": "effective masses", "method": {"name": "r²SCAN+rVV10 without spin–orbit coupling or phonons, as the bare bands' conductivity masses, averaged over each edge's carriers at 300 K", "program": "The DFT code and BoltzTraP2 26.3.1"}, "notes": ["A carrier's mass is the harmonic mean over directions.", "The distance to the next band is the least at one k-point, among the states within 0.1 eV of the edge.", "A density-of-states mass gives the effective density of states at 300 K, and can lie under the conductivity mass where a band isn't parabolic.", "Spin–orbit coupling on its heavy atoms can change the masses markedly.", "Values are capped at 50 mₑ. A heavier mass is only rough, and the interpolation's noise can make it far too light.", "Coordinates of k are in the reciprocal axes of the conventional cell.", "The remaining notes are on the crystal's structure and ground state.", "r²SCAN leaves the 4f electron of trivalent Ce at the Fermi level, which can make an insulator a metal. A partly filled 4f shell has several states in r²SCAN, and a calculation can end in one that is up to 0.1 eV per atom above the lowest.", "Without spin–orbit coupling, a narrow gap in r²SCAN+rVV10 of a compound of Sb, Te, Hg or Tl can be too wide as well as too narrow."], "caution": "Some of these results are doubtful; see the notes after them.", "structure": {"cell": {"a": 7.071, "b": 12.219, "c": 7.695, "beta": 107.37}, "sites": [["Na", "2a", 0, 0, 0], ["Tl", "2d", 0, 0.5, 0.5], ["Tl", "4h", 0, 0.1576, 0.5], ["Ce", "4g", 0, 0.3326, 0], ["S", "4i", 0.2889, 0, 0.8033], ["S", "8j", 0.2485, 0.1793, 0.2096]], "relaxed_in": "r²SCAN+rVV10", "starting_structure": "a calculated one from the Alexandria database"}, "values": {"electron_mass_mₑ": "over 50", "electron_masses_by_direction_mₑ": {"along a": 49, "along b": "over 50", "normal to the ab plane": "over 50"}, "electron_density_of_states_mass_mₑ": 27, "effective_density_of_conduction_states_at_300_K_per_cm3": 3.5e+21, "conduction_bottom_at": "Γ", "distance_to_the_next_conduction_band_eV": 0.0, "hole_mass_mₑ": 0.88, "hole_masses_by_direction_mₑ": {"at 7° from the normal to the ab plane": 0.49, "along b": 1.4, "at 7° from a": 1.5}, "hole_density_of_states_mass_mₑ": 0.99, "effective_density_of_valence_states_at_300_K_per_cm3": 2.5e+19, "valence_top_at": "zone-boundary point k = (0, 0, 0.5)", "distance_to_the_next_valence_band_eV": 0.37}, "ground_state": {"method": "r²SCAN+rVV10", "program": "dft", "energy_above_hull_meV_per_atom": 12, "magnetic_order": "none"}, "notes_on_the_results": {"notes": ["The conduction band comes within 0.02 eV of its bottom at the zone-boundary point k = (0, 0, 0.5) too.", "Electrons, whose edge lies at Γ: 48.6 mₑ along a, 55 along b and 520 normal to the ab plane, with a harmonic mean of 74. Their band comes within 0.02 eV of that edge at the zone-boundary point k = (0, 0, 0.5), where the gap counts as direct. Their density-of-states mass, with all bands and valleys, is 27.0 mₑ. At the edge's own wavevector, the next band lies 0.05 eV higher. Among the states within 0.1 eV of the edge, that vertical distance falls to zero.", "With spin–orbit coupling the conduction bottom is at a point near k = (0.17, 0, −0.25), so the electrons' masses may differ from these.", "The conduction band may be cerium's 4f, which r²SCAN misplaces.", "The remaining notes are on the crystal's structure and ground state.", "Its Ce comes out tetravalent, with no moment, which is doubtful in a compound without N, O, F or Cl: in our tests Ce was trivalent in all 30 such compounds that had a gap and a measured structure, though most of their formulas ask for that. So the real crystal, if it exists, may have moments on Ce, and then a narrower gap or none, whatever the method's usual error."], "on_the_method": {"known_error": "We have no test on bands as narrow as its electrons', whose masses depend strongly on the functional, and whose real carriers often hop as small polarons."}}, "run_times": {"this_property": ["r²SCAN+rVV10 single point with band energies, 5 runs (12 atoms, 84 k-points): from 6 s (bands at 55 k-points) to 18 s (bands at 265 k-points) on 16 vCPUs (AMD EPYC), summing to 59 s.", "BoltzTraP2, band interpolation and Boltzmann transport (12 atoms, 16 bands, 569 irreducible k-points): 7 s on 4 vCPUs (AMD EPYC).", "Together these used 16 vCPU-minutes."]}}